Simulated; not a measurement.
{"formula": "Sr2HfZrAs4", "space_group": "P2/m", "property": "Bader charges", "method": {"name": "r²SCAN, with Bader's analysis of the density", "program": "our DFT code", "known_error": "In our tests on over 100 crystals, our DFT code's and VASP's mean charges of an element differed by 0.01 e in the median, and by about 0.3 e at most, in perchlorates, where our DFT code's match a calculation with all the electrons."}, "notes": ["A Bader charge is not an oxidation state: in a salt it's usually smaller, and in an alloy it also counts how the atoms share the space.", "Our own script averages the atoms' charges, and gives any maximum of the density on a bond between two like atoms of a non-metal or metalloid to those atoms.", "Electrons between the atoms, as in an electride, count as an atom's unless the density has a maximum there.", "The values leave out spin–orbit coupling."], "structure": {"cell": {"a": 6.98, "b": 4.029, "c": 7.429, "beta": 108.24}, "sites": [["Sr", "1a", 0, 0, 0], ["Sr", "1e", 0.5, 0.5, 0], ["Hf", "1f", 0, 0.5, 0.5], ["Zr", "1g", 0.5, 0, 0.5], ["As", "2m", 0.2351, 0, 0.7111], ["As", "2n", 0.2606, 0.5, 0.2878]], "relaxed_in": "r²SCAN", "starting_structure": "a calculated one from the Alexandria database"}, "values": {"mean_charges_e": {"Sr": 1.39, "Hf": 1.89, "Zr": 1.85, "As": -1.63}, "mean_basin_volumes_Å3": {"Sr": 19.0, "Hf": 14.7, "Zr": 14.8, "As": 32.8}}, "ground_state": {"method": "r²SCAN", "program": "our DFT code", "energy_above_hull_meV_per_atom": 0, "magnetic_order": "none"}, "run_times": {"this_property": ["Our DFT code, r²SCAN single point with Bader charges (8 atoms, 420 k-points): 15 s on 16 vCPUs (AMD EPYC)."]}}